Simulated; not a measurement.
{"film": "hydrogenated amorphous silicon carbonitride (SiCN:H) with 21% H", "guest": "Cd", "method": "Plane-wave PAW DFT in our DFT code, at Γ, in fixed periodic cells with one added atom of the guest. Many starts were proposed by a learned potential, and r²SCAN found every structure here, with a cutoff of 330 eV, coarse grids and a held total spin. Energies are single points at those structures, with a free spin and the program's search for lower electronic states, in r²SCAN, r²SCAN+rVV10 and PBEsol at 570 eV, and in HSE06 and DD-PBE0 at 510 eV. (The cutoffs are smooth, and the program's warnings quote their upper ends, 10% higher.) Another method may prefer another site, spin or path than r²SCAN's. DD-PBE0 is PBE0 with 1/ε∞ of exact exchange, here 0.23. A full shell with a wide gap was tested for a magnetic state only in r²SCAN. There is no spin–orbit coupling, and no thermal or zero-point term. A cell's highest filled and lowest empty Kohn–Sham levels are given where they lie at the guest, shifted for its images, which can put them outside the gap.", "cells": "The film is modelled by 5 periodic cells, with no surface, which were chosen from 12 for a low energy and a wide gap. Each was built from chosen groups, with no dangling bond, by Wooten, Winer and Weaire's bond switching on our own rough springs, at a chosen 2.35 g/cm³, so its chemistry is assumed, and a deposited film has more defects. The learned potential PET-MAD-S 1.6 then relaxed each, with or without a brief anneal, and kept whichever of 60 or more local disturbances lowered it, and r²SCAN+rVV10 relaxed it to zero stress. This record uses 2 of them. Once relaxed, the first has one twofold N.", "check_against_measurements": "We found no measured energy of solution or charge level to check these against. Ten ions' bonds in silica, two silicate glasses and As₂Se₃ were a mean of 3.7% from those in X-ray absorption, and mostly too long, which missed our mark of 3%. The measured ions have compensating charges nearby, which these lack, and six are in a glass of another composition.", "known_errors": "Cells scatter by a median 0.14 eV, and in 10 trials another seed's first search moved the stablest energy by a mean of 0.15 eV (each about 6% of a typical one), and at worst by 0.65 eV. In cells four times as large, 9 energies at charge +1 moved by a mean of 0.02 eV (about 1%), 16 at +2 by 0.10 eV (2%), and 10 at higher charges by 0.25 eV (5%), and at worst by 0.53 eV. About a tenth of charged sites have a potential that is centred away from the guest, and can be further off. VASP's r²SCAN, at the same structures, differed from 21 energies of solution by a mean of 0.04 eV (1.5%). A search twice as hard found a site over 0.1 eV lower for 16 of 81 charges, and ended that much higher for 3. Real films have rarer and deeper sites, and other defects, than a few small cells do, and their density may differ.", "film_alone": {"atoms_in_a_cell": {"Si": 46, "N": 32, "C": 26, "H": 28}, "density_g_per_cm3": 2.51, "r²SCAN_permittivity_at_Γ_as_a_median_of_three_cells": {"static": 7.48, "optical": 4.29}, "gap_at_Γ_eV": {"r²SCAN": 3.16, "r²SCAN+rVV10": 3.14, "PBEsol": 2.68, "HSE06": 3.91, "DD-PBE0": 4.5}, "flaws_summed_over_these_cells": {"N with 2 bonds": 1, "C with 5 bonds": 1, "Si with 5 bonds": 1, "N with 4 bonds": 1}}, "definitions": "An energy of solution is that of moving one atom from its own crystal (hcp Cd, relaxed in each semilocal method on a dense mesh), or from the vacuum, to the lowest site found in a cell. Any electrons go to or from the middle of that method's gap. A real contact sets another Fermi level, and each eV higher adds the charge × 1 eV, so a negative energy needn't mean that the metal dissolves. A charge is the whole cell's, and needn't be the guest's oxidation state. Its images are corrected by Kumagai and Oba's scheme. Charges from 0 to +2 were tried. A learned potential relaxed over 100 starts in a cell, in its voids and its bonds, and at each charge r²SCAN relaxed the lowest few and some others. The guest replaces no atom, so a slow reaction with the film could end lower. A charge has values only if r²SCAN leaves no loose electron, hole or spin in the film in at least half of the cells, though the film's own bonds may take up or give a pair of electrons. A level under 0 or over the gap lies in a band. Two of the film's atoms count as bonded up to 0.33 Å over their covalent radii's sum, unless both are Si, Ge, B or P and they share two or more N, O or C neighbours. A bond is listed as broken or made only if their distance also changes by over 0.5 Å, and a metal's contacts with metals, Si or Ge aren't listed.", "stablest_charge_at_mid-gap": {"r²SCAN": "0", "r²SCAN+rVV10": "0", "PBEsol": "0", "HSE06": "0", "DD-PBE0": "0"}, "its_mean_energy_of_solution_eV": {"from_its_crystal": {"r²SCAN": 1.0, "r²SCAN+rVV10": 0.86, "PBEsol": 1.2}, "from_the_free_atom": {"r²SCAN": -0.07, "r²SCAN+rVV10": -0.47, "PBEsol": 0.01, "HSE06": 0.4, "DD-PBE0": 0.38}}, "mean_charge_levels_over_the_valence_edge_eV": {"r²SCAN": {"+2/0": 0.79}, "r²SCAN+rVV10": {"+2/0": 0.8}, "PBEsol": {"+2/0": 0.64}, "HSE06": {"+2/0": 1.33}, "DD-PBE0": {"+2/0": 1.62}}, "methods_agree_on": {"the_stablest_charge": true, "the_sign_from_its_crystal": true, "the_sign_from_the_free_atom": false}, "by_charge": {"0": {"mean_from_its_crystal_eV": {"r²SCAN": 1.0, "r²SCAN+rVV10": 0.86, "PBEsol": 1.2}, "mean_from_the_free_atom_eV": {"r²SCAN": -0.07, "r²SCAN+rVV10": -0.47, "PBEsol": 0.01, "HSE06": 0.4, "DD-PBE0": 0.38}, "r²SCAN_lowest_sites": {"cell 1": {"from_its_crystal_eV": 0.97, "film's_bonds_changed": {"broken": {"Si–C": 3, "Si–N": 2, "Si–H": 1}, "made": {"Si–N": 3, "Si–C": 2, "Si–H": 1}}, "neighbours_Å": "N 2.42, Si 2.49, N 2.56", "guest's_Bader_charge_e": 0.49, "cell's_moment_μB": 0, "atoms_within_3.6_Å_of_the_guest_xyz": "N 1.74 -1.13 1.25; Si 0.80 2.04 -1.18; H -1.23 -1.77 1.37; N -1.48 1.44 1.53; H 1.10 -1.31 -2.06; H -1.69 0.62 2.10; H 1.35 -2.07 1.37; H -0.18 -2.45 -1.56; H -2.35 -1.30 -1.47; C 0.32 -1.99 -2.42; N 1.52 1.51 2.41; Si 1.66 -0.17 2.79; N 2.48 2.00 -0.92; Si -0.12 2.28 2.46; N -0.26 3.37 -0.84; N 0.69 2.09 -2.81"}, "cell 2": {"from_its_crystal_eV": 1.03, "film's_bonds_changed": {"broken": {"Si–C": 1, "C–H": 1}, "made": {"Si–C": 1, "C–H": 1}}, "neighbours_Å": "none (the nearest is H at 2.45)", "guest's_Bader_charge_e": 0.12, "cell's_moment_μB": 0, "atoms_within_3.6_Å_of_the_guest_xyz": "H -0.84 2.16 0.78; H -1.57 0.37 -2.09; H 2.06 -1.86 0.49; H 0.23 -2.35 -1.55; H 2.76 0.10 -0.69; H -1.62 0.98 2.36; H 1.36 2.72 -0.44; N -1.18 -1.90 2.40; N -3.23 -1.18 0.43; C -1.00 0.98 3.26; Si 0.75 -3.44 -0.70"}}}, "+1": {"mean_from_its_crystal_eV": {"r²SCAN+rVV10": 1.93, "PBEsol": 2.25}, "mean_from_the_free_atom_eV": {"r²SCAN+rVV10": 0.6, "PBEsol": 1.05, "HSE06": 1.33, "DD-PBE0": 1.33}, "r²SCAN_lowest_sites": {"cell 1": {"charge_correction_in_that_eV": 0.24, "film's_bonds_changed": {"broken": {"Si–C": 3, "Si–N": 1, "Si–H": 1}, "made": {"Si–N": 3, "Si–C": 2, "Si–H": 1}}, "neighbours_Å": "N 2.39, N 2.45", "guest's_Bader_charge_e": 0.68, "cell's_moment_μB": 1.0, "guest's_Hirshfeld_moment_μB": 0.51, "highest_filled_level": {"over_the_film's_valence_edge_eV": 0.25, "share_on_the_guest": 0.39}, "lowest_empty_level": {"over_the_film's_valence_edge_eV": 1.22, "share_on_the_guest": 0.4}}, "cell 2": {"from_its_crystal_eV": 1.85, "charge_correction_in_that_eV": 0.22, "film's_bonds_changed": "none", "neighbours_Å": "H 2.23, N 2.39, N 2.64", "guest's_Bader_charge_e": 0.65, "cell's_moment_μB": 1.0, "guest's_Hirshfeld_moment_μB": 0.57, "highest_filled_level": {"over_the_film's_valence_edge_eV": 0.16, "share_on_the_guest": 0.45}, "lowest_empty_level": {"over_the_film's_valence_edge_eV": 1.28, "share_on_the_guest": 0.45}, "atoms_within_3.6_Å_of_the_guest_xyz": "H 0.69 1.81 1.10; N -0.98 -0.15 -2.17; N -2.16 1.33 0.72; H -0.29 -0.69 -2.71; N -2.07 -1.72 1.12; H 1.54 -2.48 -0.24; Si -2.97 -0.25 0.76; H -0.44 0.42 3.02; H 1.85 -0.40 -2.67; Si -1.03 1.47 -2.97; Si -2.54 -1.13 -2.19"}}}, "+2": {"mean_from_its_crystal_eV": {"r²SCAN": 2.58, "r²SCAN+rVV10": 2.4, "PBEsol": 2.6}, "mean_from_the_free_atom_eV": {"r²SCAN": 1.51, "r²SCAN+rVV10": 1.07, "PBEsol": 1.4, "HSE06": 1.64, "DD-PBE0": 1.65}, "r²SCAN_lowest_sites": {"cell 1": {"from_its_crystal_eV": 2.49, "charge_correction_in_that_eV": 0.74, "film's_bonds_changed": {"broken": {"Si–C": 3, "Si–N": 2, "Si–H": 1}, "made": {"Si–N": 3, "Si–C": 2, "Si–H": 1}}, "neighbours_Å": "N 2.35, N 2.38, N 2.41, N 2.73", "guest's_Bader_charge_e": 1.17, "cell's_moment_μB": 0, "lowest_empty_level": {"over_the_film's_valence_edge_eV": 1.37, "share_on_the_guest": 0.4}, "atoms_within_3.6_Å_of_the_guest_xyz": "N 1.20 -1.67 1.13; N 1.87 1.23 -0.82; N -1.81 0.72 1.42; H -1.97 -0.18 1.88; N 0.02 1.02 -2.54; Si 0.61 2.23 -1.57; N 1.06 0.81 2.46; H 0.65 -2.53 1.10; H 0.60 -1.98 -2.01; N -0.86 2.68 -0.85; Si -0.56 1.59 2.51; H 2.97 0.23 0.96; Si 1.17 -0.89 2.80; Si 2.93 -0.18 -1.50; H -1.71 -2.56 1.39; Si 2.87 -2.00 0.36; H -0.66 -3.14 -1.51; C -0.16 -2.68 -2.37"}, "cell 2": {"from_its_crystal_eV": 2.66, "charge_correction_in_that_eV": 0.85, "film's_bonds_changed": "none", "neighbours_Å": "N 2.22, N 2.29, N 2.45", "guest's_Bader_charge_e": 1.17, "cell's_moment_μB": 0, "atoms_within_3.6_Å_of_the_guest_xyz": "N -1.77 1.24 0.49; N 1.67 1.36 -0.77; N -0.69 -0.16 -2.34; H 2.44 -0.62 0.16; H 0.74 -1.10 2.21; N 2.24 -1.06 -0.73; H -1.63 1.48 1.48; H 2.41 1.34 -0.06; N -1.00 -2.58 -0.18; Si -0.84 -1.94 -1.88; Si 2.33 0.18 -2.00; Si -3.35 0.24 0.41; Si -1.81 2.85 -0.38; N -0.19 3.46 -0.79; Si 1.46 3.03 -1.20"}}}}, "doubts": ["Some of these results are doubtful; see the notes after them."], "notes_on_the_results": {"doubts": ["No lower charge than the stablest was tried.", "At charge 0 in cell 1, the guest binds to or undoes a flaw of the cell's own (C with 5 bonds, N with 2 bonds), which may hold some of the charge, and may be rarer in a real film.", "At charge 0 in cell 1, the film ends 2.57 eV lower in r²SCAN once the guest is taken out again, and that gain isn't counted.", "At charge 0 in cell 2, the film ends 1.33 eV lower in r²SCAN once the guest is taken out again, and that gain isn't counted.", "At charge +1 in cell 1, the guest binds to or undoes a flaw of the cell's own (C with 5 bonds, N with 2 bonds), which may hold some of the charge, and may be rarer in a real film.", "At charge +1 in cell 1, the film ends 2.79 eV lower in r²SCAN once the guest is taken out again, and that gain isn't counted.", "At charge +1 in cell 2, a site that was lower only by the film's own settling was passed over.", "At charge +2 in cell 1, the guest binds to or undoes a flaw of the cell's own (C with 5 bonds, N with 2 bonds), which may hold some of the charge, and may be rarer in a real film.", "At charge +2 in cell 1, the film ends 2.94 eV lower in r²SCAN once the guest is taken out again, and that gain isn't counted."]}, "run_times": ["the guest's starting places, by geometry alone, 2 runs: 14 s each on 4 vCPUs (AMD EPYC 9755).", "relaxations with a learned potential, and not DFT, 12 runs (133 atoms): 5 to 24 s each on one shared H100.", "relaxations at each charge, in r²SCAN at the searches' cutoff, in our DFT code, 2 runs (133 atoms): 54 to 63 s each on one H100.", "single points in r²SCAN, then r²SCAN+rVV10, then PBEsol, with the search for lower states, in our DFT code, 8 runs (132 to 133 atoms): 62 to 242 s each on 8 vCPUs (AMD EPYC, AMD EPYC 9755).", "single points in HSE06, then DD-PBE0, with the search for lower states, in our DFT code, 2 runs (132 atoms): 12 s each on one H200.", "relaxations at each charge, in r²SCAN at the searches' cutoff, in our DFT code, 2 runs (133 atoms): 237 to 250 s each on 4 vCPUs (AMD EPYC 9755).", "relaxations of the film with the guest taken out, in r²SCAN at the searches' cutoff, in our DFT code, 6 runs (132 atoms): 63 to 158 s each on 4 vCPUs (AMD EPYC 9755).", "single points in r²SCAN, with the search for lower states, in our DFT code, 6 runs (132 atoms): 37 to 121 s each on 8 vCPUs (AMD EPYC 9755).", "single points in HSE06, then DD-PBE0, with the search for lower states, in our DFT code, 6 runs (133 atoms): 17 to 31 s each on one H100.", "the free atom in r²SCAN, in our DFT code (1 atoms): 21 s on 8 vCPUs (AMD EPYC).", "the free atom in r²SCAN+rVV10, in our DFT code (1 atoms): 33 s on 8 vCPUs (AMD EPYC).", "the free atom in PBEsol, in our DFT code (1 atoms): 8 s on 8 vCPUs (AMD EPYC).", "the free atom in HSE06, in our DFT code (1 atoms): 29 s on 8 vCPUs (AMD EPYC).", "the free atom in DD-PBE0, in our DFT code (1 atoms): 43 s on 8 vCPUs (AMD EPYC 9755).", "the guest's own crystal, relaxed in r²SCAN, in our DFT code (2 atoms): 21 s on 8 vCPUs (AMD EPYC).", "the guest's own crystal, relaxed in r²SCAN+rVV10, in our DFT code (2 atoms): 26 s on 8 vCPUs (AMD EPYC).", "the guest's own crystal, relaxed in PBEsol, in our DFT code (2 atoms): 16 s on 8 vCPUs (AMD EPYC)."]}